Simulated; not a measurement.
{"formula": "Ba2Nb2O7", "space_group": "Cmc2_1", "property": "point defect", "of": {"defect": "O vacancy", "site": ["O", "4a", 0, 0.2968, 0.2116]}, "method": {"name": "DD-RSH-CAM supercell at one k-point, with the atoms held where r²SCAN left them after a search in PBEsol, and corrected for its size", "program": "VASP 6.6.1, with our DFT code for the band gap and the permittivities, and pydefect 0.10.1 for the correction", "known_error": "Seven anion vacancies' levels were 0.2 eV from measured ones on average."}, "notes": ["VASP then ran DD-RSH-CAM on four of the defect's structures and on the perfect cell, with the atoms held. Those are the states that were stable in r²SCAN or might become so, and the hybrid hasn't tested any other charge. The valence-band top is the perfect cell's highest level, moved by r²SCAN's step from its k-point to the true top, and the gap of 5.4 eV is DD-RSH-CAM's by our DFT code. DD-RSH-CAM's share of exact exchange falls from 100% at short range to 23% at long range, which is the inverse of the crystal's electronic permittivity, and is half way between at 0.3 Å. Where a band edge is made of d levels whose shell isn't full, DD-RSH-CAM's gap can be far too wide: by 1 to 3 eV in the monoxides from MnO to NiO (Liu et al., 2020, J. Phys.: Condens. Matter 32, 015502). In our tests it is 0.7 eV too wide in TiO₂, whose shell is empty, and in LiCoO₂, whose cobalt has no moment, it is 6.5 eV where HSE06 gives 4.2.", "The remaining notes are on the crystal's structure and ground state.", "In a wide-gap oxide of Ti, V, Nb, Ta, Mo or W, the gap in r²SCAN is typically 0 to 15% below the measured edge of absorption, by our tests."], "caution": "Some of these results are doubtful; see the notes after them.", "structure": {"cell": {"a": 4.018, "b": 27.277, "c": 6.019}, "sites": [["Ba", "4a", 0, 0.0514, 0], ["Ba", "4a", 0, 0.2008, 0.4276], ["Nb", "4a", 0, 0.3364, 0.451], ["Nb", "4a", 0, 0.4389, 0.9934], ["O", "4a", 0, 0.0531, 0.5242], ["O", "4a", 0, 0.1527, 0.9833], ["O", "4a", 0, 0.2873, 0.6632], ["O", "4a", 0, 0.2968, 0.2116], ["O", "4a", 0, 0.3906, 0.7828], ["O", "4a", 0, 0.403, 0.2788], ["O", "4a", 0, 0.4941, 0.7899]], "relaxed_in": "r²SCAN", "starting_structure": "a guess, made by putting other elements into another crystal's structure, and relaxing or resizing it with learned potentials"}, "values": {"host_band_gap_eV": 5.45, "stable_charges": [2, 1, 0], "further_charges_may_be_stable": true, "transition_levels": [{"charges": "+2/+1", "above_valence_band_eV": 4.25, "below_conduction_band_eV": 1.19}, {"charges": "+1/0", "above_valence_band_eV": null, "below_conduction_band_eV": null}]}, "ground_state": {"method": "r²SCAN", "program": "our DFT code", "energy_above_hull_meV_per_atom": 10, "magnetic_order": "none"}, "notes_on_the_results": {"notes": ["Charges from +2 to 0 were calculated, in a supercell of 88 atoms whose images lie 10.0 Å apart. There, at one mean-value k-point, away from Γ, VASP relaxed seven defect structures with PBEsol, and then, with r²SCAN, the best at each charge that the defect held. A relaxation stops, often at its first step in the second functional, once it is predicted to gain under 4 meV more in the first or 8 meV in the second, and that gain is counted. One that runs out of steps may have up to 50 meV left. The size correction (after Kumagai and Oba) uses a static permittivity of 25 to 195 by axis. Of three sites it is on the one that is lowest at a charge of +2, by 0.05 and 0.98 eV in PBEsol. Its other charges were started only there, and on another site its levels may differ. Of the seven sites that O has, only three were calculated.", "A carrier that is widely spread in r²SCAN isn't shown to be localised in the hybrid. In so small a cell its exchange with itself and the size correction then make its level too deep, so that isn't settled.", "As the Fermi level rises through the gap, the defect's charge seems to go from +2 to +1, then 0. (+2/+1) lies 4.25 eV above the valence-band top and 1.19 eV below the conduction-band bottom. (+1/0) isn't settled, and came out 5.04 eV above the valence-band top and 0.40 eV below the conduction-band bottom. No negative state was found to be stable in the gap.", "Counting from the valence-band top, the study from r²SCAN's energies, in HSE06's gap of 4.3 eV, has (+2/+1) at 3.53 eV; (+1/0) not settled. That puts (+2/+1) 0.73 eV below HSE06's conduction-band bottom. That study's energy at a charge of +1 isn't plain r²SCAN's, whose self-interaction tends to spread a carrier. The trapped electron's energy is taken from its orbital, as calculated in the same structure without that carrier.", "At a charge of +2, its nearest Nb (at first 1.80 Å away) moves about 0.5 Å outwards. At a charge of +1, with one unpaired electron and 69% of the atoms' spin on one Nb, its nearest Nb (at first 1.80 Å away) moves about 0.45 Å outwards. At a charge of 0, its nearest Nb (at first 1.80 Å away) moves about 0.2 Å inwards.", "At a charge of +1, DD-RSH-CAM leaves a force of 2.1 eV/Å, net of any in the perfect cell, on an atom, so that state might gain up to some tenths of an eV by relaxing. With self-interaction taken out, the study in r²SCAN traps an electron 0.73 eV from the conduction-band bottom, at a charge of +1. Methods can differ by half an eV or more on such a carrier, even on one structure.", "No run was made at a negative charge, since the search stops where PBEsol shows no level of the defect's own for more electrons, so such a state isn't ruled out.", "The study in r²SCAN has these doubts, which the hybrid hasn't tested. A separate search, for the crystal's doping limits, found this defect lower, with a formation energy at the valence-band top of −6.59 eV at a charge of +3, though perhaps on another site. So a stable charge or a level may be missing or wrong here."]}, "run_times": {"this_property": ["Our DFT code, r²SCAN DFPT permittivity and Born charges with their ground state (22 atoms, 40 k-points, further k-points of its own for the field's response): 29 s on 16 vCPUs (AMD EPYC).", "Our DFT code, RPA@r²SCAN dielectric matrix at one q-point with its ground state (22 atoms, 6 k-points, 1,376 empty bands, 150 eV screening cutoff): 2.4 min on 16 vCPUs (AMD EPYC).", "Our DFT code, DD-RSH-CAM single point (22 atoms, 36 k-points): 2.1 min on 16 vCPUs (AMD EPYC).", "Our DFT code, r²SCAN single point (22 atoms, 40 k-points): 19 s on 4 vCPUs (AMD EPYC).", "Our DFT code, HSE06 single point (22 atoms, 36 k-points): 82 s on 16 vCPUs (AMD EPYC).", "Our DFT code, r²SCAN single point with band energies (22 atoms, 100 k-points, bands at 4 k-points): 35 s on 4 vCPUs (AMD EPYC).", "Our DFT code, r²SCAN DFPT Γ-point phonons, permittivity and Born charges with their ground state (22 atoms, 40 k-points, further k-points of its own for the field's response): 1.8 min on 16 vCPUs (AMD EPYC).", "Our DFT code, r²SCAN DFPT Γ-point phonons with their ground state (22 atoms, 120 k-points): 3.3 min on 16 vCPUs (AMD EPYC).", "pydefect, finite-size charge corrections, 14 runs: 2 to 13 s each on 4 vCPUs, summing to 55 s.", "Its runs, timed or not, include those on the perfect crystal, and the semilocal search for the defect's structures."]}}